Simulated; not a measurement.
{"formula": "Ga2Sn", "space_group": "P6_3/mmc", "property": "relaxed structure and formation energy", "method": {"name": "r²SCAN", "program": "dft", "known_error": "On alloys and other crystals with few anions or none in our tests, it missed measured formation enthalpies by 0.05 eV per atom and volumes by 1.5% on average. Its competing phases and elements may have used any of our builds. Put on one zero, their energies agreed within 0.13 meV per atom in nine of ten, but about one magnetic run in fifty ended in another state."}, "notes": ["A learned potential took the relaxation's first steps, and DFT finished it. No distortion of lower symmetry was looked for, except any that an order of spins or orbitals brings, so the crystal may be unstable against one.", "The values with spin–orbit coupling rest on a further run, with no atom moved. All the others leave it out.", "The hull is built from a list of measured and predicted phases of these elements, in the same method. Most of those were relaxed by a learned potential and then loosely by DFT, which in a few left the potential's cell as it was.", "The states at the Fermi level are averaged over about 0.1 eV.", "A label such as Ga1 counts that element's sites, in the structure's order.", "The formation energy is relative to α-Ga and grey Sn.", "r²SCAN puts grey tin, the reference for Sn, about 0.1 eV per atom too far below white tin, the metal (against the real difference in Mehl et al., arXiv:2010.07168). So a metal's formation energy can be about 0.1 eV too high for each Sn atom, as our fit to measured intermetallics also finds, with a wide scatter. That changes its energy above the hull only where elemental Sn is a competing phase."], "values": {"formation_energy_eV_per_atom": 0.212, "energy_above_hull_meV_per_atom": 212, "cohesive_energy_eV_per_atom": 2.77, "band_gap_eV": 0.0, "states_at_fermi_level_per_eV_per_atom": 0.41, "unenhanced_sommerfeld_coefficient_mJ_per_K2_per_mol_of_atoms": 0.95, "density_g_per_cm3": 6.78, "volume_Å3_per_atom": 21.08, "magnetic_order": "none", "formation_energy_with_spin_orbit_eV_per_atom": 0.215, "band_gap_with_spin_orbit_eV": 0.0, "states_at_fermi_level_with_spin_orbit_per_eV_per_atom": 0.41, "dimensions_of_bonding": 3, "is_polar": false, "nearest_neighbours_Å": {"Ga–Ga": 2.73, "Ga–Sn": 3.27}, "neighbours": {"Ga1": "6 Ga at 2.85 Å and 6 Sn at 3.30 Å [icosahedron]", "Ga2": "6 Ga (2 at 2.73, 2 at 2.85 and 2 at 2.88 Å) and 6 Sn (4 at 3.27 and 2 at 3.35 Å) [icosahedron]", "Sn": "12 Ga (6 at 3.27, 3 at 3.30 and 3 at 3.35 Å) and 4 Sn (1 at 3.36 and 3 at 3.48 Å)"}, "lowest_mixture_of_other_formulas": [{"formula": "Ga", "share_of_atoms": 0.667}, {"formula": "Sn", "share_of_atoms": 0.333}], "energy_above_that_mixture_meV_per_atom": 212}, "structure": {"cell": {"a": 5.612, "c": 9.276}, "sites": [["Ga", "2a", 0, 0, 0], ["Ga", "6h", 0.1709, 0.3418, 0.25], ["Sn", "4f", "1/3", "2/3", 0.5689]], "relaxed_in": "r²SCAN", "before_relaxation": {"source": "a calculated one from the Open Quantum Materials Database", "space_group": "P6_3/mmc", "cell": {"a": 5.749, "c": 9.171}, "sites": [["Ga", "2a", 0, 0, 0], ["Ga", "6h", 0.1707, 0.3414, 0.25], ["Sn", "4f", "1/3", "2/3", 0.5631]]}}, "notes_on_the_results": {"notes": ["Another structure of this formula, one from Alexandria in space group I4/mmm, lies 3 meV per atom above the crystal, which counts as a tie, and has nearly the same volume.", "No lower state came from starting with parallel or opposed spins."]}, "run_times": {"relaxation_and_ground_state": ["The learned potential PET-MAD, first guess at the structure, which DFT may not use (12 atoms): 14 s on 4 vCPUs (AMD EPYC).", "r²SCAN single point, 8 runs (12 atoms): from 11 s (196 k-points, light settings) to 49 s (196 k-points, spin-polarised, light settings) on 4 vCPUs (Intel Xeon), summing to 3.8 min.", "r²SCAN single point, 2 runs (24 atoms, 96 k-points, spin-polarised, light settings): 18 to 23 s each on 16 vCPUs (Intel Xeon).", "r²SCAN relaxation, 2 runs (12 atoms): 19 s (196 k-points, 8 steps) and 20 s (486 k-points, 5 steps) on 16 vCPUs (Intel Xeon).", "r²SCAN single point with band energies (12 atoms, 245 k-points, bands at 90 k-points): 11 s on 16 vCPUs (Intel Xeon).", "r²SCAN single point with density of states (12 atoms, 100 k-points, 800-point k-mesh for the density of states): 39 s on 4 vCPUs (Intel Xeon).", "r²SCAN+SOC single point with density of states (12 atoms, 100 k-points, 800-point k-mesh for the density of states): 43 s on 16 vCPUs (Intel Xeon).", "Together these used 54 vCPU-minutes."]}}